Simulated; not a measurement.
{"formula": "ZnAl2SiO6", "space_group": "C2/c", "property": "lattice thermal conductivity", "of": {"temperature_K": 300}, "method": {"name": "the phonons' Boltzmann equation with three-phonon, four-phonon and isotope scattering, and wave-like tunnelling between branches, on forces from r²SCAN", "program": "The DFT code, phono3py 4.13 and FourPhonon 1.3, with our own scripts for the force constants", "known_error": "In our test of r²SCAN near 300 K on 44 crystals that are bonded in three dimensions, it lay typically 13% above single crystals' measured values and 50% above polycrystals', and one in ten was off by a factor of 2."}, "notes": ["The crystal is taken as perfectly ordered, and any mixing of its elements on one kind of site, as in a solid solution, would usually lower the conductivity, and greatly if their masses differ widely.", "The conductivity is a mean over directions, for the perfect lattice as it is at 0 K, whether or not that survives to this temperature.", "The force constants were fitted to the forces in 70 randomly displaced supercells, with Born charges found by perturbation theory with r²SCAN.", "The strongest bonds set the cubic forces' share, which says little of a loosely held atom.", "The carriers' medians are weighted by the heat that each mode carries, and that of the free path needn't be the product of the other two. These medians follow whichever modes still carry the heat, so more scattering can raise them.", "The carriers' speed along a direction is only its part that way, and the figures that name no direction are of the mean.", "Branches are counted from the lowest at each wavevector.", "The phonons' mesh has 450 wavevectors, and a listed mode's share of the heat is that of all its equivalent wavevectors together. The modes nearest Γ also stand for the longer waves that the mesh misses, so their shares, and those of the lowest frequencies, depend on the mesh. The four-phonon rates are sampled at random, so the lifetime and share of a mode that is scattered mostly that way can be far off.", "Tunnelling between branches is in the conductivity, and is left out of the shares of the heat and of the medians.", "An element's sites are numbered in the order in which the structure lists them.", "Wavevectors q are in the reciprocal axes of the conventional cell.", "The remaining notes are on the crystal's structure and ground state.", "The gap in r²SCAN is typically 20 to 30% too narrow, by our tests."], "structure": {"cell": {"a": 10.868, "b": 11.058, "c": 5.59, "beta": 120.1}, "sites": [["Zn", "4e", 0, 0.1268, 0.25], ["Al", "8f", 0.2206, 0.0802, 0.1614], ["Si", "4e", 0, 0.7224, 0.25], ["O", "8f", 0.0774, 0.189, 0.0237], ["O", "8f", 0.1176, 0.3537, 0.7257], ["O", "8f", 0.1794, 0.0314, 0.4126]], "relaxed_in": "r²SCAN", "starting_structure": "a calculated one from the Alexandria database"}, "values": {"conductivity_W_per_m_K": 4.8, "conductivity_by_axis_W_per_m_K": {"a": 7.8, "b": 3.0, "c": 5.2}, "principal_conductivities_W_per_m_K": [3.0, 3.6, 7.9], "isotopically_pure_conductivity_W_per_m_K": 4.9, "conductivity_in_100_nm_grains_W_per_m_K": 3.6, "conductivity_by_axis_within_one_100_nm_grain_W_per_m_K": {"a": 5.7, "b": 2.3, "c": 4.0}, "frequency_below_which_heat_is_carried_in_100_nm_grains_cm-1": {"50%": 82, "90%": 362}, "percent_of_heat_by_the_lowest_three_branches_in_100_nm_grains": 48, "lattice_thermal_diffusivity_mm2_per_s": 2.6, "isochoric_heat_capacity_MJ_per_m3_K": 1.88, "heat_carriers": {"median_free_path_nm": 19, "median_speed_km_per_s": 3.0, "median_lifetime_ps": 6.3, "percent_of_heat_capacity_that_carries_half_the_heat": 1.5}, "heat_carriers_along_the_best_direction": {"median_speed_km_per_s": 2.7, "median_lifetime_ps": 7.1, "percent_of_heat_capacity_that_carries_half_the_heat": 0.73}, "heat_carriers_along_the_worst_direction": {"median_speed_km_per_s": 2.0, "median_lifetime_ps": 7.4, "percent_of_heat_capacity_that_carries_half_the_heat": 0.6}, "frequency_below_which_heat_is_carried_cm-1": {"50%": 65, "90%": 297}, "percent_of_heat_by_frequency_cm-1": {"0 to 50": 34, "50 to 100": 34, "100 to 150": 9, "150 to 200": 7, "200 to 250": 3, "250 to 300": 3, "300 to 350": 2, "350 to 400": 2, "400 to 450": 2, "over 450": 4}, "percent_of_heat_by_branch": {"1": 26, "2": 24, "3": 8, "4": 7, "5": 3, "6": 3, "7 to 60": 28}, "modes_that_carry_the_most_heat": [{"branch": 1, "at": "q = (1/5, 1/5, 0)", "equivalent_wavevectors": 4, "frequency_cm-1": 25, "speed_km_per_s": 3.1, "lifetime_ps": 71, "percent_of_heat": 3.0}, {"branch": 2, "at": "q = (0, 0, 1/9)", "equivalent_wavevectors": 2, "frequency_cm-1": 27, "speed_km_per_s": 4.6, "lifetime_ps": 39, "percent_of_heat": 2.4}, {"branch": 1, "at": "q = (1/5, 0, 0)", "equivalent_wavevectors": 2, "frequency_cm-1": 22, "speed_km_per_s": 3.4, "lifetime_ps": 70, "percent_of_heat": 2.2}, {"branch": 1, "at": "q = (1/5, 1/5, −1/9)", "equivalent_wavevectors": 4, "frequency_cm-1": 30, "speed_km_per_s": 3.4, "lifetime_ps": 42, "percent_of_heat": 2.1}, {"branch": 2, "at": "q = (0, 1/5, 1/9)", "equivalent_wavevectors": 4, "frequency_cm-1": 39, "speed_km_per_s": 4.8, "lifetime_ps": 18, "percent_of_heat": 1.9}, {"branch": 2, "at": "q = (1/5, 0, −1/9)", "equivalent_wavevectors": 2, "frequency_cm-1": 26, "speed_km_per_s": 3.6, "lifetime_ps": 50, "percent_of_heat": 1.8}, {"branch": 2, "at": "q = (0, 1/5, 0)", "equivalent_wavevectors": 2, "frequency_cm-1": 26, "speed_km_per_s": 4.3, "lifetime_ps": 39, "percent_of_heat": 1.7}, {"branch": 2, "at": "q = (1/5, 1/5, −1/9)", "equivalent_wavevectors": 4, "frequency_cm-1": 34, "speed_km_per_s": 3.8, "lifetime_ps": 23, "percent_of_heat": 1.5}], "heat_capacity_weighted_anharmonic_linewidth_percent_of_frequency": 1.9, "cubic_forces_at_classical_thermal_displacements_percent_of_harmonic": 14, "four_phonon_percent_of_heat_carrying_phonons_scattering": 30, "tunnelling_percent_of_conductivity": 9}, "ground_state": {"method": "r²SCAN", "program": "dft", "energy_above_hull_meV_per_atom": 102, "magnetic_order": "none"}, "notes_on_the_results": {"notes": ["The direction of the lowest principal value lies along b.", "The conductivity would be 54% higher without four-phonon scattering, and 1% lower in the relaxation-time approximation.", "Our own correction for the longest sound waves, which phono3py's mesh samples poorly, gives 11% of the conductivity.", "The grains' walls are taken to scatter every phonon. The conductivity in grains includes 0.44 W/(m K) of tunnelling, which was calculated again with the walls' scattering added to the modes' widths. The values by axis within one grain include tunnelling.", "Tunnelling isn't calculated again for the mean values without four-phonon scattering and with one isotope of each element, but is held at 0.43 W/(m K).", "By the fitted force constants, the lowest optical mode at Γ is 39 cm⁻¹, with 59% of its kinetic energy on O (39% on O2 and 11% on O1), 25% on Zn and 10% on Al; and the lowest mode of the waves that double the cell, at q = (1, 0, 1/2), is 45 cm⁻¹, with 47% of its kinetic energy on O (28% on O2 and 12% on O3), 34% on Zn and 13% on Al. Under 40 cm⁻¹ the fit can be off by tens of cm⁻¹, and can hide a weak instability. A mode can be low because its atoms are heavy, so these shares needn't show which atom is held most loosely.", "A separate calculation of its harmonic spectrum, by frozen waves, found no imaginary mode at its own wavevectors."]}, "run_times": {"this_property": ["Drawing of randomly displaced supercells: 2 s on 4 vCPUs (AMD EPYC).", "r²SCAN single point, 72 runs: from 4 s (60 atoms, 6 k-points) to 20 s (100 atoms, 4 k-points) on 16 vCPUs, summing to 9.6 min.", "r²SCAN single point, 2 runs (60 atoms, 4 k-points): 8 to 10 s each on 4 vCPUs (AMD EPYC).", "r²SCAN DFPT permittivity and Born charges with their ground state (20 atoms, 36 k-points, further k-points of its own for the field's response): 13 s on 16 vCPUs (AMD EPYC).", "phono3py and FourPhonon, phonon Boltzmann transport with three-phonon scattering and randomly sampled four-phonon processes, after a fit of force constants to given forces (20 atoms, 450 three-phonon q-points): 9.3 min on 16 vCPUs (AMD EPYC).", "Together these used 5.1 vCPU-hours."]}}